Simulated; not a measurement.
{"film": "amorphous ZrSiO₄", "guest": "Re", "charge": "+3", "method": "Plane-wave PAW DFT in our DFT code, at Γ, in fixed periodic cells with one added atom of the guest. Many starts were proposed by a learned potential, and r²SCAN found every structure here, with a cutoff of 330 eV, coarse grids and a held total spin. Energies are single points at those structures, with a free spin and the program's search for lower electronic states, in r²SCAN, r²SCAN+rVV10 and PBEsol at 570 eV, and in HSE06 and DD-PBE0 at 510 eV. (The cutoffs are smooth, and the program's warnings quote their upper ends, 10% higher.) Another method may prefer another site, spin or path than r²SCAN's. DD-PBE0 is PBE0 with 1/ε∞ of exact exchange, here 0.3. A full shell with a wide gap was tested for a magnetic state only in r²SCAN. There is no spin–orbit coupling, and no thermal or zero-point term. A cell's highest filled and lowest empty Kohn–Sham levels are given where they lie at the guest, shifted for its images, which can put them outside the gap.", "cells": "The film is modelled by 6 periodic cells, with no surface, which were chosen from 8 for a low energy, a wide gap and few dangling bonds. First the learned potential PET-MAD-S 1.6 quenched them from the melt at a median rate of about 70 K/ps, with springs to keep hot anions from pairing. r²SCAN, in an earlier build of our DFT code, then aged each by keeping whichever of over 100 local disturbances lowered it, and r²SCAN+rVV10 relaxed it to zero stress. This record uses 2 of them.", "check_against_measurements": "This film and charge haven't been checked. In the method's main check, which it missed, singly charged ions' barriers in SiO₂ and As₂Se₃ were about a quarter too low. Six looser comparisons were from 56% too low to 31% too high, and four disputed or doubtful measurements were missed by factors of 2 to 9.", "known_errors": "Cells' barriers scatter by a median 21% of their mean. A missed chain leaves a barrier too high, and a missed site too low. Searched twice as hard from another seed, 11 barriers under 2.8 eV moved by a mean of 7% (37% at worst). Higher ones are usually too high: 11 moved by a mean of 12% (39% at worst), mostly downwards. The RPA, at r²SCAN's structures, differed from 113 full shells' barriers by a mean of 4%, and VASP's r²SCAN from 14 barriers by 1%. In cells four times as large, 9 barriers at charge +1 moved by a mean of 1.4%, and 3 other saddles weren't found again. Real films have rarer and deeper traps, and other defects, than a few small cells do.", "film_alone": {"atoms_in_a_cell": {"O": 72, "Si": 18, "Zr": 18}, "density_g_per_cm3": 3.84, "r²SCAN_permittivity_at_Γ_as_a_median_of_three_cells": {"static": 10.43, "optical": 3.29}, "gap_at_Γ_eV": {"r²SCAN": 4.34, "r²SCAN+rVV10": 4.32, "PBEsol": 3.81, "HSE06": 5.51, "DD-PBE0": 6.78}}, "definitions": "A cell's barrier is the highest top on the lowest chain of hops found that takes the guest from its lowest site to a site at least 10 Å away, and counts from the lowest site. The search, in r²SCAN, pulled the guest from the low sites in many directions, ran elastic bands between some of them, converged the saddles that mattered, and relaxed to both sides of each. The other methods were run only at the first site and r²SCAN's one or two highest tops, so they can miss their own highest. It's that atom's own barrier, with no field and no other defect. The charge is the whole cell's, and the barrier has no correction for its images. The film's strain energy is that of its atoms as they stand, with the guest taken away, over the untouched film. Its lasting change compares the last site with the first, each emptied and relaxed. Two of the film's atoms count as bonded up to 0.33 Å over their covalent radii's sum, unless both are Si, Ge, B or P and they share two or more N, O or C neighbours. A bond is listed as broken or made only if their distance also changes by over 0.5 Å, and a metal's contacts with metals, Si or Ge aren't listed.", "this_charge's_mean_energy_over_the_stablest_at_mid-gap_eV": {"r²SCAN": 0.0, "HSE06": 0.0}, "mean_barrier_eV": {"r²SCAN": 2.91, "r²SCAN+rVV10": 2.91, "PBEsol": 2.55, "HSE06": 2.83, "DD-PBE0": 2.84}, "methods_spread_percent_of_r²SCAN's": 12, "methods_agree_on_the_cells'_order": true, "rates": {"about": "log₁₀ of the rate a second of such a move, from each method's mean barrier, with an assumed prefactor of 10¹³ a second, no field, and the film and the charge unchanged. An error of 0.2 eV is 1.5 powers of ten at 400 °C.", "100 °C": {"r²SCAN": -26.3, "r²SCAN+rVV10": -26.3, "PBEsol": -21.4, "HSE06": -25.2, "DD-PBE0": -25.4, "r²SCAN's_slowest_and_fastest_cells": [-32.1, -20.6]}, "400 °C": {"r²SCAN": -8.8, "r²SCAN+rVV10": -8.8, "PBEsol": -6.1, "HSE06": -8.2, "DD-PBE0": -8.3, "r²SCAN's_slowest_and_fastest_cells": [-12.0, -5.6]}}, "by_cell": {"cell 1": {"search": "9 paths that a learned potential proposed, 273 pulls and 11 bands met 216 sites and 27 converged saddles, in 13,489 force calls, of which the last 4,740 gained little or nothing.", "barrier_eV": {"r²SCAN": 3.34, "r²SCAN+rVV10": 3.37, "PBEsol": 3.21, "HSE06": 3.28, "DD-PBE0": 3.31}, "r²SCAN": {"lowest_site": {"film's_bonds_changed": {"broken": {"Zr–O": 11}, "made": {"Zr–O": 12, "Si–O": 1}}, "neighbours_Å": "O 1.89, O 1.94, O 2.06, O 2.15, O 2.15", "guest's_Bader_charge_e": 1.81, "cell's_moment_μB": 2.0, "guest's_Hirshfeld_moment_μB": 1.55, "highest_filled_level": {"over_the_film's_valence_edge_eV": 1.46, "share_on_the_guest": 0.56}, "lowest_empty_level": {"over_the_film's_valence_edge_eV": 2.88, "share_on_the_guest": 0.56}, "film's_strain_energy_eV": 7.89, "atoms_within_3.6_Å_of_the_guest_xyz": "O 0.36 1.70 -0.75; O 0.86 -0.97 -1.44; O -1.31 -1.56 0.30; O 0.66 -1.50 1.39; O -0.93 1.15 1.56; O 2.36 0.18 1.58; Si -0.66 -2.54 1.45; Zr -2.89 -0.69 -0.55; Zr -1.59 2.71 0.10; Si 1.69 -0.87 2.60; Si 0.72 -2.29 -2.35; Si -0.45 1.23 3.12; O -2.93 1.59 -1.19; O 0.43 -0.12 3.55"}, "highest_top": {"distance_from_the_lowest_site_Å": 7.6, "film's_bonds_changed_since_then": {"broken": {"Zr–O": 18, "Si–O": 1}, "made": {"Zr–O": 18}}, "neighbours_Å": "O 1.90, O 1.91, O 1.92, O 2.04, Zr 2.71", "guest's_Bader_charge_e": 1.68, "cell's_moment_μB": 2.0, "guest's_Hirshfeld_moment_μB": 1.54, "highest_filled_level": {"over_the_film's_valence_edge_eV": 0.89, "share_on_the_guest": 0.59}, "lowest_empty_level": {"over_the_film's_valence_edge_eV": 2.59, "share_on_the_guest": 0.35}, "film's_strain_energy_eV": 7.98, "atoms_within_3.6_Å_of_the_guest_xyz": "O -0.91 1.55 0.63; O -0.52 0.82 -1.65; O -0.20 -1.91 -0.01; O 1.74 -0.70 -0.80; Zr -2.70 0.29 -0.13; Si 2.71 0.58 -0.46; O 1.98 2.10 -0.57; Zr -0.24 2.79 -1.32; O -2.52 -0.13 1.83; Zr 1.76 -2.74 -0.04; O 3.06 0.47 1.12; O 2.09 -1.94 1.78; O -2.90 -1.81 -0.53; Zr -1.19 -2.83 -1.65"}, "hops": [{"top_eV": 1.72, "neighbours_at_the_top_Å": "O 1.84, O 1.98, O 1.99, O 2.36", "next_site_eV": 0.54, "neighbours_there_Å": "O 2.05, O 2.06, O 2.11, O 2.12, O 2.16, O 2.19", "guest_moves_Å": 1.9, "film's_largest_move_Å": 2.2, "lesser_sites_passed": 4}, {"top_eV": 3.33, "neighbours_at_the_top_Å": "O 1.91, O 1.91, O 2.04, O 2.15", "next_site_eV": 1.85, "neighbours_there_Å": "O 2.04, O 2.10, O 2.12, O 2.12, O 2.12, O 2.19", "guest_moves_Å": 2.5, "film's_largest_move_Å": 0.8, "lesser_sites_passed": 1}, {"top_eV": 2.98, "neighbours_at_the_top_Å": "O 1.88, O 1.96, O 2.02, O 2.03", "next_site_eV": 1.57, "neighbours_there_Å": "O 2.01, O 2.06, O 2.12, O 2.15, O 2.16, O 2.17, Zr 2.71", "guest_moves_Å": 1.7, "film's_largest_move_Å": 0.9}, {"top_eV": 2.78, "neighbours_at_the_top_Å": "O 1.92, O 2.01, O 2.01, O 2.10, O 2.75", "next_site_eV": 1.27, "neighbours_there_Å": "O 2.00, O 2.02, O 2.03, O 2.05, O 2.05, O 2.57, Zr 2.65", "guest_moves_Å": 2.5, "film's_largest_move_Å": 0.9, "lesser_sites_passed": 3}, {"top_eV": 3.34, "neighbours_at_the_top_Å": "O 1.90, O 1.91, O 1.92, O 2.04, Zr 2.71", "next_site_eV": 0.49, "neighbours_there_Å": "O 1.92, O 2.00, O 2.04, O 2.05, O 2.11", "guest_moves_Å": 2.5, "film's_largest_move_Å": 2.2}, {"top_eV": 2.46, "top_is": "the highest point of a pull or a band, as no saddle converged", "neighbours_at_the_top_Å": "O 1.88, O 1.93, O 2.08, O 2.10, O 2.74", "next_site_eV": 1.8, "neighbours_there_Å": "O 1.85, O 1.92, O 2.07, O 2.07, O 2.76", "guest_moves_Å": 2.1, "film's_largest_move_Å": 0.5, "lesser_sites_passed": 1}], "film's_bonds_changed_at_the_end": {"broken": {"Zr–O": 15, "Si–O": 1}, "made": {"Zr–O": 14}}, "lasting_change_in_the_film_eV": -1.49}}, "cell 2": {"search": "10 paths that a learned potential proposed, 331 pulls and 20 bands met 231 sites and 41 converged saddles, in 16,868 force calls, of which the last 4,232 gained little or nothing.", "barrier_eV": {"r²SCAN": 2.49, "r²SCAN+rVV10": 2.45, "PBEsol": 1.89, "HSE06": 2.38, "DD-PBE0": 2.38}, "r²SCAN": {"lowest_site": {"film's_bonds_changed": {"made": {"Zr–O": 1}}, "neighbours_Å": "O 2.04, O 2.07, O 2.08, O 2.12", "guest's_Bader_charge_e": 1.87, "cell's_moment_μB": 4.0, "guest's_Hirshfeld_moment_μB": 3.3, "highest_filled_level": {"over_the_film's_valence_edge_eV": 0.35, "share_on_the_guest": 0.56}, "lowest_empty_level": {"over_the_film's_valence_edge_eV": 2.22, "share_on_the_guest": 0.69}, "film's_strain_energy_eV": 5.16, "atoms_within_3.6_Å_of_the_guest_xyz": "O 1.28 -0.15 1.58; O -0.77 1.31 1.40; O -1.48 0.63 -1.31; O 0.68 -1.41 -1.44; Si -0.20 2.83 1.05; O -0.29 2.99 -0.53; Si 1.91 -0.71 -2.31; O -0.55 -2.06 2.34; O 2.77 1.62 -0.17; Zr -0.13 -0.32 3.21; O 1.27 0.57 -3.01; Zr -2.75 -0.68 -2.18"}, "highest_top": {"distance_from_the_lowest_site_Å": 5.2, "film's_bonds_changed_since_then": {"broken": {"Zr–O": 3}, "made": {"Zr–O": 3}}, "neighbours_Å": "O 1.95, O 1.97, O 2.18, O 2.30, O 2.39, O 2.43", "guest's_Bader_charge_e": 1.82, "cell's_moment_μB": 4.0, "guest's_Hirshfeld_moment_μB": 3.04, "highest_filled_level": {"over_the_film's_valence_edge_eV": 1.27, "share_on_the_guest": 0.6}, "lowest_empty_level": {"over_the_film's_valence_edge_eV": 2.46, "share_on_the_guest": 0.39}, "film's_strain_energy_eV": 6.2, "atoms_within_3.6_Å_of_the_guest_xyz": "O -1.67 -1.01 0.10; O -0.59 0.44 -1.82; O 1.20 0.04 1.82; O 2.09 0.07 -0.95; O -1.85 1.52 0.04; O 1.00 2.22 0.05; Zr 1.05 1.62 -2.14; O 0.55 -2.41 1.72; Zr 2.72 1.07 0.85; O 0.30 -3.05 -0.75; Zr -2.87 0.30 -1.29; Si 0.90 -1.27 2.81; Zr -1.44 -2.84 0.80; Si -1.91 2.82 0.95"}, "hops": [{"top_eV": 1.23, "neighbours_at_the_top_Å": "O 1.85, O 1.99, O 2.26, O 2.54", "next_site_eV": 0.15, "neighbours_there_Å": "O 1.90, O 2.10, O 2.12, O 2.12", "guest_moves_Å": 1.8, "film's_largest_move_Å": 0.9, "lesser_sites_passed": 2}, {"top_eV": 1.73, "neighbours_at_the_top_Å": "O 1.88, O 2.10, O 2.11, O 2.22, O 2.60", "next_site_eV": 0.96, "neighbours_there_Å": "O 1.90, O 1.92, O 2.00, O 2.60", "guest_moves_Å": 0.6, "film's_largest_move_Å": 2.3, "lesser_sites_passed": 1}, {"top_eV": 2.49, "neighbours_at_the_top_Å": "O 1.95, O 1.97, O 2.18, O 2.30, O 2.39, O 2.43", "next_site_eV": 1.07, "neighbours_there_Å": "O 1.98, O 1.99, O 2.01, O 2.05, O 2.54, Zr 3.25", "guest_moves_Å": 5.4, "film's_largest_move_Å": 2.2, "lesser_sites_passed": 5}, {"top_eV": 2.2, "neighbours_at_the_top_Å": "O 1.94, O 1.99, O 2.21, O 2.23, O 2.31", "next_site_eV": 1.5, "neighbours_there_Å": "O 1.99, O 2.01, O 2.06, O 2.11, O 2.31", "guest_moves_Å": 2.7, "film's_largest_move_Å": 1.0, "lesser_sites_passed": 4}, {"top_eV": 2.34, "neighbours_at_the_top_Å": "O 1.95, O 1.99, O 2.12, O 2.35, O 2.37, O 2.41", "next_site_eV": 1.32, "neighbours_there_Å": "O 1.99, O 2.00, O 2.03, O 2.10, O 2.30", "guest_moves_Å": 3.3, "film's_largest_move_Å": 0.8, "lesser_sites_passed": 4}, {"top_eV": 2.03, "neighbours_at_the_top_Å": "O 1.96, O 2.01, O 2.06, O 2.34, O 2.42, O 2.75", "next_site_eV": 0.82, "neighbours_there_Å": "O 1.99, O 2.03, O 2.08, O 2.10, O 2.43, O 2.66", "guest_moves_Å": 0.6, "film's_largest_move_Å": 0.6}], "film's_bonds_changed_at_the_end": {"broken": {"Zr–O": 1}, "made": {"Zr–O": 1}}, "lasting_change_in_the_film_eV": 0.0}}}, "doubts": ["Some of these results are doubtful; see the notes after them."], "notes_on_the_results": {"doubts": ["In cell 2 the guest leaves the film damaged, so a lower way probably exists, which may be a collective one."]}, "run_times": ["further relaxations at one charge, in r²SCAN at the searches' cutoff, in our DFT code, 2 runs (109 atoms): 165 to 249 s each on one H100.", "a stretch of the search for hops, in r²SCAN at the searches' cutoff, in our DFT code, 4 runs (109 atoms): 685 to 2,157 s each on one H100.", "searches for saddles and their ends with a learned potential, and not DFT, 4 runs (109 atoms): 276 to 696 s each on one shared H100.", "saddles from proposed paths, in r²SCAN at the searches' cutoff, in our DFT code, 2 runs (109 atoms): 582 to 608 s each on one H100.", "single points in r²SCAN, with the search for lower states, in our DFT code, 8 runs (108 to 109 atoms): 77 to 1,466 s each on 8 vCPUs (AMD EPYC 9755).", "single points in r²SCAN, then r²SCAN+rVV10, then PBEsol, with the search for lower states, in our DFT code, 6 runs (109 atoms): 220 to 406 s each on 8 vCPUs (AMD EPYC 9755).", "single points in HSE06, then DD-PBE0, with the search for lower states, in our DFT code, 6 runs (109 atoms): 31 to 64 s each on one H100.", "relaxations of the film with the guest taken out, in r²SCAN at the searches' cutoff, in our DFT code, 2 runs (108 atoms): 346 to 420 s each on 4 vCPUs (AMD EPYC 9755).", "bands that could complete a lower chain, in r²SCAN at the searches' cutoff, in our DFT code (109 atoms): 41 s on one H100."]}